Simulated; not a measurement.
{"formula": "Na6ZnSn2", "space_group": "C2/m", "property": "dielectric response", "method": {"name": "r²SCAN perturbation theory, at 0 K", "program": "dft", "known_error": "In our tests against measurements, in r²SCAN, electronic permittivities were typically 5% off (81 crystals)."}, "notes": ["The values leave out spin–orbit coupling."], "caution": "Some of these results are doubtful; see the notes after them.", "structure": {"cell": {"a": 10.017, "b": 5.459, "c": 9.329, "beta": 98.34}, "sites": [["Na", "4i", 0.1743, 0, 0.5916], ["Na", "4i", 0.2929, 0, 0.9305], ["Na", "4i", 0.4701, 0, 0.2729], ["Zn", "2a", 0, 0, 0], ["Sn", "4i", 0.145, 0, 0.2496]], "relaxed_in": "r²SCAN", "starting_structure": "a measured one from the Crystallography Open Database"}, "values": {"static_permittivity": null, "electronic_permittivity": null, "ionic_permittivity": null, "refractive_index": null, "principal_refractive_indices": null, "birefringence": null, "reflectance_below_the_gap": null, "electronic_polarisability_Å3_per_formula_unit": null, "static_permittivity_tensor": null, "electronic_permittivity_tensor": null, "born_charges_e": null, "infrared_active_frequencies_cm-1": null, "permittivity_that_each_adds": null, "other_optical_frequencies_cm-1": null, "highest_polar_longitudinal_frequency_cm-1": null}, "ground_state": {"method": "r²SCAN", "program": "dft", "energy_above_hull_meV_per_atom": 0, "magnetic_order": "none"}, "notes_on_the_results": {"notes": ["The k-mesh may be coarse for the vibrations. It wasn't refined further, since a small error in their forces would change the static permittivity by under 4%.", "The numbers that follow are only as calculated, and are too unsure to count as results. In r²SCAN the gap is only 0.09 eV, under our limit of 0.1 eV, below which the response to a field may not be converged.", "Electronic permittivity ε∞, with the ions held: 11.56 along b, and from 13.47 to 18.03 in the plane of a and c, with a mean of 14.35. Well below the gap and above the vibrations, the mean gives a refractive index of 3.789, and the birefringence is 0.846. The least direct gap is only 0.47 eV in r²SCAN, whose gaps are usually too narrow, so the electronic permittivity and the figures that grow with it may be too large. In our tests r²SCAN's ε∞ was 7% above measurement in GaAs, but 29% in Cu₂O, whose band edge has d states.", "Born charges in e, as means over directions: Na1 +1.22 (principal values +0.83, +0.90 and +1.94), Na2 +0.87 (principal values +0.31, +1.09 and +1.21), Na3 +0.97 (principal values +0.57, +1.12 and +1.21), Zn +0.11 (principal values −1.32, −0.80 and +2.44), Sn −3.11 (principal values −4.18, −2.77 and −2.38).", "Static permittivity, with the ions free and the cell held: 17.9 along b, and from 20.8 to 31.2 in the plane of a and c, with a mean of 23.3. Of the 8.97 that the ions add to the mean permittivity, 2.32 comes from the vibration at 56 cm⁻¹ (kinetic energy 44% Zn, 39% Na and 17% Sn), 1.22 from that at 77 cm⁻¹ (86% Na) and 1.14 from that at 119 cm⁻¹ (78% Na and 21% Sn). The polar vibrations' mean frequency, weighted by what each adds and taken over inverse squares, is 79 cm⁻¹.", "Optical vibrations at Γ, without the longitudinal shift, run from 41 to 237 cm⁻¹, and number 24. The lowest optical vibration's kinetic energy is 78% Sn and 22% Na, and the highest one's 73% Zn and 22% Sn. With the field that a long polar wave brings, the highest frequency in any direction is 244 cm⁻¹.", "The remaining notes are on the crystal's structure and ground state.", "In r²SCAN, a gap as narrow as this crystal's is often half the real one, or less."]}, "run_times": {"this_property": ["r²SCAN DFPT Γ-point phonons, permittivity and Born charges with their ground state (9 atoms, 160 k-points, further k-points of its own for the field's response): 74 s on 16 vCPUs (AMD EPYC)."]}}